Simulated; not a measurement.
{"formula": "Cr3(PO4)2", "space_group": "P-1", "property": "refractive index and optical absorption", "method": {"name": "r²SCAN+U by independent particles, moved to HSE06's gap, without excitons, local fields, phonons or spin–orbit coupling", "program": "dft", "known_error": "We have no test on magnets, and in our tests on 54 other crystals with direct gaps over 1.2 eV, it missed the refractive index measured below the gap by 3% on average."}, "notes": ["In a magnet one shift for all transitions is crude, and those within an ion's own shell, which colour many such crystals, are missing.", "The onsets share the error of HSE06's gap. In our tests on 44 magnetic insulators of 3d metals, HSE06 missed the measured gap, mostly an edge of absorption, by 0.7 eV on average, and was usually too wide.", "The remaining notes are on the crystal's structure and ground state.", "In our tests on oxides, the gap in r²SCAN with a U missed measured ones by 0.5 eV on average, and was about as often too wide as too narrow.", "r²SCAN+U can choose the wrong magnetic order, or give one to a crystal that really has none."], "values": {"refractive_index_at_long_wavelengths": 1.74, "electronic_permittivity": 3.02, "refractive_index_at_589_nm": 1.76, "refractive_index_at_589_nm_by_polarisation": {"at 43° from c": 1.73, "at 18° from b": 1.76, "at 36° from a": 1.78}, "birefringence_at_long_wavelengths": 0.048, "birefringence_at_589_nm": 0.05, "abbe_number": 50, "onset_of_direct_absorption_at_1_per_μm_eV": 4.51, "onset_above_band_gap_eV": 0.17, "onset_of_direct_absorption_at_10_per_μm_eV": 6.38, "direct_absorption_at_589_nm_per_μm": 0, "efficiency_of_an_ideal_solar_cell_0.5_μm_thick_by_direct_absorption_percent": 0.0}, "structure": {"cell": {"a": 4.929, "b": 5.5, "c": 6.355, "alpha": 74.17, "beta": 87.67, "gamma": 69.36}, "sites": [["Cr", "1a", 0, 0, 0], ["Cr", "2i", 0.273, 0.2164, 0.3205], ["P", "2i", 0.3615, 0.3393, 0.7826], ["O", "2i", 0.1626, 0.6214, 0.6638], ["O", "2i", 0.2336, 0.2309, 0.0019], ["O", "2i", 0.3332, 0.6674, 0.1704], ["O", "2i", 0.3714, 0.1385, 0.6459]], "relaxed_in": "r²SCAN+U (U = 1 eV on Cr)", "starting_structure": "a calculated one from the Open Quantum Materials Database"}, "ground_state": {"method": "r²SCAN+U", "program": "dft", "energy_above_hull_meV_per_atom": 40, "magnetic_order": "antiferromagnetic"}, "notes_on_the_results": {"notes": ["Every transition is moved up by 1.74 eV, which makes the least direct gap 4.50 eV, as in HSE06. The band gap in HSE06 is 4.34 eV, and without phonons nothing is absorbed between the two.", "The transition across r²SCAN+U's least direct gap is weak: its Kane energy 2|p|²/m is 0.04 eV, as a mean over polarisations. No transition at that point up to 3.0 eV higher has a mean Kane energy of 1 eV.", "Some polarisation reaches 1 per μm at 4.50 eV, and at 4.83 eV all of them do, a spread of 0.33 eV. The first polarisation lies at 35° from a and the last at 31° from c, 55° apart.", "Up to 11 eV, the mean ε₂, smoothed by 0.1 eV, has 5 peaks, of which the lowest in energy and the most prominent are 0.31 at 4.9 eV, 1.1 at 6.5 eV, 1.8 at 7.6 eV and 3.2 at 9.6 eV."]}, "run_times": {"this_property": ["HSE06 single point with band energies (26 atoms, 30 k-points, bands at 8 k-points, spin-polarised): 63 s on 16 vCPUs (AMD EPYC).", "r²SCAN+U single point with independent-particle optics (26 atoms, 160 k-points, 201 bands, k·p interpolation between the k-points, spin-polarised): 2.9 min on 16 vCPUs (AMD EPYC).", "r²SCAN+U single point with independent-particle optics (26 atoms, 160 k-points, 1 k-point for the optics, 69 empty bands, spin-polarised): 94 s on 16 vCPUs (AMD EPYC).", "Together these used 87 vCPU-minutes."]}}